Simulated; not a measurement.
{"formula": "Mn2NbSe6", "space_group": "C2/m", "property": "magnetocrystalline anisotropy and orbital moments", "method": {"name": "r²SCAN with spin–orbit coupling, in the projected form, by second variation, summed by tetrahedra", "program": "dft", "known_error": "On 20 ferromagnetic metals in our tests, given their measured structures and orders, it had the measured easy direction for 16 and the anisotropy constant within a factor of two for 10, but another order can reverse its sign. r²SCAN has no unique form for spins that can tilt. On 60 random magnets with small cells, in the DFT code but with smearing, older PAW data and coarser k-meshes, the spin–orbit part in its multicollinear form, which we trust less, differed from the projected form's by a median of 21%, and had the other sign for 6. In the projected form, second variation came within 10% of self-consistent runs for 56 of the 58 of those that had both."}, "notes": ["The anisotropy field is 2K/M, the magnetic hardness is √(K/μ₀M²), and the bound on the energy product is for a coercivity as large as that field.", "The anisotropy is for 0 K, and includes the dipolar energy. We haven't tested the orbital moments against measurements.", "An element's sites are numbered as they come in the structure.", "The remaining notes are on the crystal's structure and ground state.", "Without a U, r²SCAN+rVV10 can turn an insulating sulfide or selenide with moments into a metal, as r²SCAN did GaV₄S₈ in our tests, though most such metals had no gap in HSE06 either.", "r²SCAN+rVV10 can give a metal moments that are too large, or that the real one lacks, and can choose the wrong order."], "structure": {"cell": {"a": 13.425, "b": 3.561, "c": 8.561, "beta": 106.36}, "sites": [["Mn", "4i", 0.3322, 0, 0.6672], ["Nb", "2a", 0, 0, 0], ["Se", "4i", 0.1448, 0, 0.5235], ["Se", "4i", 0.1967, 0, 0.1415], ["Se", "4i", 0.4735, 0, 0.2061]], "relaxed_in": "r²SCAN+rVV10", "starting_structure": "a calculated one from the Alexandria database"}, "values": {"anisotropy_constant_MJ_per_m3": 0.13, "anisotropy_energy_meV_per_magnetic_atom": 0.053, "easy_axis": "[−0.46 0 1]", "hard_axis": "[0.77 0 1]", "direction_is_clear_of_the_k_point_error": true, "anisotropy_field_T": 0.81, "magnetic_hardness_parameter": 1.0, "bound_on_the_energy_product_kJ_per_m3": 33, "spin_magnetisation_T": 0.41, "orbital_moments_μB": {"spins along [−0.46 0 1]": {"Mn": 0.03, "Nb": -0.01, "Se1": 0.019, "Se2": 0.009, "Se3": 0.009}, "spins along b": {"Mn": 0.028, "Nb": -0.014, "Se1": 0.018, "Se2": 0.009, "Se3": 0.008}}}, "ground_state": {"method": "r²SCAN+rVV10", "program": "dft", "energy_above_hull_meV_per_atom": 43, "magnetic_order": "ferromagnetic"}, "notes_on_the_results": {"notes": ["Spin–orbit coupling is added to the collinear state by second variation. In r²SCAN the spin moments within atomic spheres are Mn 3.41, Nb 0.36, Se1 −0.18, Se2 −0.09, Se3 −0.06 μB. The magnetic atoms are taken to be those of Mn and Nb.", "The easiest direction is [−0.46 0 1]. Spins along b cost 0.053 meV per magnetic atom more, and along [0.77 0 1], the hardest, 0.176. The barrier between the first two is K = 0.131 MJ/m³, to within about 0.020 from the k-points and how they are summed.", "In meV per magnetic atom, the energy along b less that along [−0.46 0 1] is made of +0.073 from spin–orbit coupling in second variation with smearing, +0.013 from removing the smearing and −0.033 from the dipolar fields between the atoms (without a sample's shape). Half the change in each element's spin–orbit energy is Mn −0.020, Nb +0.022, Se +0.071. That splits what two elements cause together equally between them, and would add up to the first part if second order were exact.", "Orbital moments are means over a site's atoms, projected on orthogonalised (Löwdin) atomic orbitals, in second variation, and positive where parallel to the atom's spin.", "The dipolar part is summed over the spin density of the run without spin–orbit coupling. It leaves out each atom's field on itself, taking an atom to be all the points that lie nearest to it.", "In its projected form, r²SCAN sees the spin density only along the direction that is being tested, so a tilt of the spins away from that direction has no exchange field.", "The finest k-mesh has 1,800 points. The directions' energies are summed on it by tetrahedra, which have no smearing but converge more slowly with the k-mesh. The density, the spin and orbital moments and the elements' shares have a Gaussian smearing of 0.1 eV. The PAW data and the cutoff, of 528 eV, are the defaults of the DFT code."]}, "run_times": {"this_property": ["r²SCAN single point (9 atoms, 225 k-points, spin-polarised): 24 s on 8 vCPUs (Intel Xeon).", "NumPy and SciPy, dipolar sum over the spin density: 5 s on 8 vCPUs (Intel Xeon).", "r²SCAN single point with force-theorem magnetic anisotropy, continued from the converged state (9 atoms, 225 k-points, 1,800-point k-mesh for the non-self-consistent bands, spin-polarised): 3.7 min on 8 vCPUs (Intel Xeon).", "Together these used 34 vCPU-minutes."]}}